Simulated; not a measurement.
{"formula": "CuGaTeS", "space_group": "Cc", "property": "point defect", "of": {"defect": "V on Cu's site"}, "method": {"name": "DD-RSH-CAM supercell at one k-point, with the atoms held where r²SCAN left them after a search in PBEsol, and corrected for its size", "program": "Our DFT code for the hybrid's energies, with VASP 6.6.1 for the search and the defect's orbitals, our DFT code for the band gap and the permittivities, and pydefect 0.10.1 for the correction", "known_error": "Only four levels of V to Ni in semiconductors were checked, which were 0.5 eV from measured ones on average and up to 1.2. Those checks against measurement, and any on this hybrid's levels in the notes, took its energies from VASP, and weren't repeated with our DFT code's, which are used here."}, "notes": ["Charges from +4 to −4 were calculated, in a supercell of 48 atoms whose images lie 10.6 Å apart. There, at one mean-value k-point, away from Γ, VASP relaxed 56 defect structures with PBEsol, and then, with r²SCAN, the best at each charge that the defect held. A relaxation stops, often at its first step in the second functional, once it is predicted to gain under 4 meV more in the first or 8 meV in the second, and that gain is counted. One that runs out of steps may have up to 50 meV left. The size correction (after Kumagai and Oba) uses a static permittivity of 11.8 to 12.9 by axis.", "Where V has a partly filled d or f shell, its levels are less sure, since its structures and spins come from semilocal functionals, and a hybrid too can misplace such a shell.", "Only the nearest neighbours are listed, so longer bonds may be left out.", "The remaining notes are on the crystal's structure and ground state.", "r²SCAN puts Cu's and Ag's filled d levels too high, so such a compound's gap is typically 0.6 to 1.1 eV too narrow, and can close."], "values": {"host_band_gap_eV": 1.99, "stable_charges": [1, 0], "transition_levels": [{"charges": "+1/0", "above_valence_band_eV": 1.99, "below_conduction_band_eV": 0.0}]}, "structure": {"cell": {"a": 8.021, "b": 8.025, "c": 6.854, "beta": 124.91}, "sites": [["Cu", "4a", 0, 0.1517, 0], ["Ga", "4a", 0.0433, 0.3916, 0.4996], ["Te", "4a", 0.1456, 0.1189, 0.7502], ["S", "4a", 0.1524, 0.3752, 0.2495]], "relaxed_in": "r²SCAN", "starting_structure": "a calculated one from the Open Quantum Materials Database"}, "ground_state": {"method": "r²SCAN", "program": "our DFT code", "energy_above_hull_meV_per_atom": 40, "magnetic_order": "none"}, "notes_on_the_results": {"notes": ["VASP then ran DD-RSH-CAM on seven of the defect's structures and on the perfect cell, with the atoms held. Those are the states that were stable in r²SCAN or might become so, with any other spin that lay lowest in PBEsol but that neither of the two could hold, and the hybrid hasn't tested any other charge. The valence-band top is the perfect cell's highest level, moved by r²SCAN's step from its k-point to the true top, and the gap of 2.0 eV is DD-RSH-CAM's by our DFT code. These values leave out spin–orbit coupling, which narrows the ground state's gap by 0.03 eV. DD-RSH-CAM's share of exact exchange falls from 100% at short range to 10% at long range, which is the inverse of the crystal's electronic permittivity, and is half way between at 0.4 Å. In our tests DD-RSH-CAM gives Cu₂O its measured gap, but makes those of CuCl, CuBr and CuI 0.5 to 0.8 eV too wide. Our DFT code then ran each of VASP's DD-RSH-CAM supercells again, with its own PAW files, starting from VASP's spins, and sought no other spin. The hybrid's energies and forces, the potentials for its size corrections and the perfect cell's levels are all our DFT code's. VASP's runs give only the shapes and heights of the defect's orbitals, which decide whether a state counts, and the atoms' shares of the spin.", "As the Fermi level rises through the gap, the defect's charge goes from +1 to 0. (+1/0) lies 1.99 eV above the valence-band top and 0.00 eV below the conduction-band bottom. No negative state was found to be stable in the gap (though the crossing (0/−2) lies only 0.09 eV inside the conduction band).", "Counting from the valence-band top, the study from r²SCAN's energies, in HSE06's gap of 1.6 eV, has (+2/+1) at 0.21 eV; (+1/0) at 1.37 eV. That puts (+2/+1) 1.41 eV and (+1/0) 0.26 eV below HSE06's conduction-band bottom.", "At a charge of +1, with three unpaired electrons and 95% of the atoms' spin on one V, it has 2 S at 2.41 Å and 2 Te at 2.76 Å, where Cu had 2 S at 2.29 Å and 2 Te at 2.59 Å. At a charge of 0, with four unpaired electrons and 88% of the atoms' spin on one V, it has 2 S at 2.39 Å and 2 Te at 2.74 Å, where Cu had 2 S at 2.29 Å and 2 Te at 2.59 Å.", "In DD-RSH-CAM some of the charge is in a band at a charge of +4, so that state is left out."]}, "run_times": {"this_property": ["Our DFT code, r²SCAN DFPT permittivity and Born charges with their ground state (8 atoms, 128 k-points, further k-points of its own for the field's response): 2.3 min on 16 vCPUs (AMD EPYC).", "Our DFT code, RPA@r²SCAN dielectric matrix at one q-point with its ground state (8 atoms, 4 k-points, 755 empty bands, 150 eV screening cutoff): 24 s on 16 vCPUs (AMD EPYC).", "Our DFT code, DD-RSH-CAM single point (8 atoms, 80 k-points): 91 s on 16 vCPUs (AMD EPYC).", "Our DFT code, DD-RSH-CAM's screened stand-in single point with band energies (8 atoms, 80 k-points, bands at 4 k-points): 1.9 min on 16 vCPUs (Intel Xeon).", "Our DFT code, r²SCAN single point (8 atoms, 60 k-points): 13 s on 4 vCPUs (AMD EPYC).", "Our DFT code, HSE06 single point with band energies (8 atoms, 80 k-points, bands at 4 k-points): 2.7 min on 16 vCPUs (AMD EPYC).", "Our DFT code, r²SCAN single point with band energies (8 atoms, 5×5×5 k-mesh, bands at 4 k-points): 18 s on 4 vCPUs (AMD EPYC).", "Our DFT code, r²SCAN DFPT Γ-point phonons, permittivity and Born charges with their ground state (8 atoms, 128 k-points, further k-points of its own for the field's response): 3.0 min on 16 vCPUs (AMD EPYC).", "pydefect, finite-size charge corrections, 75 runs: 2 to 3 s each on 4 vCPUs, summing to 2.9 min.", "Our DFT code, DD-RSH-CAM single point of a supercell, 8 runs (48 atoms, 1 k-point): from 3.6 min to 19 min (spin-polarised) on 4 vCPUs (Intel Xeon), summing to 98 min.", "Its runs, timed or not, include those on the perfect crystal, and the semilocal search for the defect's structures."]}}